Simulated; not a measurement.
{"material": "amorphous SiO₂/largely crystalline HfO₂ with an oxide layer of 75% Lu and 25% Ga", "family": "dipole layers between amorphous silica and largely crystalline hafnia", "design": {"dopant": "Ga", "codopant": "Lu", "share": 75}, "added_cations_1e14_per_cm2": {"Ga": 1.81, "Lu": 5.44}, "method": "Learned potentials made this structure. NEP89 quenched the two films, and PET-MAD relaxed them, and then, with every mass set to 25 u, melted the middle of the stack at 5000 K, held it at 3200 K for 4.5 ps, cooled it to 1400 K in 9 ps and then to 100 K, and relaxed it. r²SCAN at 500 eV (PAW, Γ point, dipole correction) then relaxed it for up to 12 steps, towards 0.12 eV/Å. Atoms tagged 0 stayed where the potentials put them, and those tagged 2 moved as one body. The undoped stacks' and crystalline oxides' values were calculated beforehand in the DFT code, with the same PAW files. A threshold shift is the vacuum step of a blank, which is the same stack with a layer of HfO₂, less this stack's.", "check_against_measurements": "This method missed its check: for six elements, differences between mean shifts were 0.32 V off, where 0.25 was allowed and predicting no change gives 0.44. That supports a large change's direction, and not its size. The other quantities are unchecked. No measured shift was compared for Ga. No measured shift was compared for Lu.", "limits": "There is no silicon channel, gate metal or fixed charge, and the layer was put at the interface by hand. The potentials have no explicit long-range electrostatics. PET-MAD's energies favour large dipoles more than r²SCAN's do, so it probably exaggerates differences between layers. The slab's free faces can set its gap. The melt's height is fixed by an assumed volume for each oxide, which the added thickness mostly repeats.", "note": "This is one small glass. Its step scatters from glass to glass by 0.6 to 1.2 V, depending on the layer, so only the mean of many is a prediction. A state's shares are as the DFT code divides it among the atoms, and another division would give other shares.", "zero_of_the_shifts": "The blank only adds HfO₂ to HfO₂, which should shift nothing, yet its vacuum step lies 0.26 ± 0.05 V from that of the stack with no layer, for an unknown cause. So the zero of these shifts is unsure by about that much, and those from the blank were mostly more negative than the measured ones. This layer's mean shift is negative from the blank and positive from the stack with no layer, so the calculation doesn't show which way it moves a threshold.", "threshold_shift_of_all_cells_V": {"mean": -0.138, "standard_error": 0.07, "cells": 128, "mean_from_the_stack_with_no_layer": 0.127}, "r2SCAN": {"vacuum_step_hafnia_less_silica_eV": -0.488, "slab_gap_eV": 4.196, "highest_filled_state_shares": {"O": 0.95, "Si": 0.0, "Hf": 0.05, "Ga": 0.0, "Lu": 0.0}, "lowest_empty_state_shares": {"O": 0.49, "Si": 0.02, "Hf": 0.42, "Ga": 0.03, "Lu": 0.04}, "threshold_shift_V": -1.104, "largest_force_left_eV_per_angstrom": 0.064, "dopants": {"Ga": {"effective_coordination_number": 3.95, "oxygen_bond_angstrom": 1.852, "share_of_its_oxygens_on_Si": 0.38, "share_of_its_oxygens_on_Hf": 0.5}, "Lu": {"effective_coordination_number": 5.13, "oxygen_bond_angstrom": 2.204, "share_of_its_oxygens_on_Si": 0.28, "share_of_its_oxygens_on_Hf": 0.68}}, "Si_O_Si_bridges": 43, "oxygens_on_one_Si": 10, "O_O_bonds": 0}, "structure_from_the_learned_potentials": {"cell_angstrom": [10.5, 10.5, 29.0], "elements": "O O O Si O O Si O O Si Si Si O O Si Si O Si O Si O Si Si Si O O Si O Si O O O Si Si O O Si O O Si O O Si O O O O O O O O O O Si O Si Si O O Si O O O O O O O O Si O O O O O O O Hf Hf Hf Hf Hf Hf O Hf O Hf O O O O Hf O Hf O O O Hf O O Hf O O O O O O Hf Hf O O O O Hf Hf O O O O O O O O O O Hf O O O O O Hf Hf Hf Hf O Hf O Hf O O O O O Hf Ga O O Lu Lu Lu Lu Ga O O O O Lu O O Lu O O O O", "tags": "10010000100000111011110111110010001010000100001011110011000110000111010121122221211111121222112222112211111121212121211121222121221122221212122111111111111111111111", "positions_angstrom": [[2.085, 2.318, 11.908], [1.394, 6.51, 7.533], [8.62, 4.161, 5.276], [1.897, 5.335, 12.677], [8.257, 10.079, 8.815], [5.277, 7.773, 5.747], [3.845, 8.242, 6.315], [9.301, 0.424, 6.714], [4.985, 8.388, 10.243], [4.896, 7.31, 9.026], [1.675, 0.043, 8.901], [8.517, 4.153, 8.403], [9.757, 8.275, 7.447], [2.667, 0.768, 7.864], [7.57, 0.77, 9.789], [9.379, 0.92, 12.185], [8.418, 10.321, 12.827], [6.628, 7.547, 6.601], [4.525, 5.912, 9.763], [3.129, 1.411, 11.113], [4.032, 2.232, 10.007], [4.866, 8.188, 11.859], [4.367, 3.67, 6.318], [2.798, 8.096, 13.851], [5.778, 9.225, 12.714], [0.781, 5.414, 11.454], [9.901, 5.898, 10.721], [1.369, 4.231, 13.759], [2.022, 5.938, 6.15], [6.277, 7.185, 8.168], [6.468, 0.17, 10.794], [3.202, 4.806, 6.184], [3.911, 0.792, 6.853], [8.727, 9.536, 7.365], [6.714, 2.174, 9.379], [3.847, 7.892, 7.919], [0.161, 9.494, 13.856], [3.892, 2.138, 5.895], [4.679, 3.568, 7.908], [0.535, 7.675, 8.253], [0.061, 2.708, 6.444], [9.532, 2.478, 12.738], [7.195, 4.681, 5.946], [7.486, 8.92, 6.533], [1.434, 8.998, 8.497], [0.747, 5.16, 5.433], [3.34, 8.397, 12.337], [3.81, 9.864, 6.073], [10.362, 7.012, 9.63], [8.856, 1.217, 10.69], [5.346, 6.663, 12.179], [4.208, 0.726, 12.099], [7.202, 4.192, 7.484], [10.064, 4.243, 6.095], [8.839, 6.016, 11.961], [4.762, 5.367, 11.308], [5.148, 2.332, 8.836], [7.341, 6.294, 5.885], [0.371, 0.977, 8.7], [5.76, 0.316, 12.252], [2.306, 0.203, 10.362], [2.702, 7.331, 5.561], [9.688, 4.899, 7.546], [8.979, 2.593, 8.52], [5.714, 4.137, 5.468], [3.322, 5.008, 11.962], [5.877, 4.231, 11.391], [8.828, 4.756, 9.927], [9.943, 1.676, 7.568], [2.092, 6.629, 13.66], [5.21, 1.019, 7.849], [1.702, 9.203, 14.294], [9.914, 0.853, 23.724], [9.807, 10.029, 15.188], [1.273, 10.07, 17.946], [1.165, 3.246, 21.709], [2.917, 4.663, 22.19], [1.165, 2.001, 23.296], [8.171, 7.245, 23.3], [2.999, 0.582, 18.36], [6.417, 4.664, 22.189], [8.412, 3.535, 19.498], [2.751, 7.397, 19.162], [6.569, 1.78, 17.029], [10.014, 9.638, 20.146], [5.713, 4.675, 15.193], [7.247, 4.938, 13.908], [8.176, 8.495, 21.717], [8.188, 5.363, 18.476], [1.166, 5.774, 21.909], [9.918, 9.91, 22.202], [1.168, 8.495, 21.716], [1.085, 8.67, 19.402], [2.755, 4.433, 20.018], [9.921, 8.542, 23.679], [2.916, 8.544, 23.672], [8.166, 1.998, 23.294], [2.914, 3.296, 23.665], [6.505, 3.769, 16.738], [5.506, 8.57, 16.211], [9.915, 3.294, 23.67], [4.665, 0.525, 21.906], [5.569, 6.353, 16.211], [5.404, 6.794, 19.574], [6.298, 9.815, 20.064], [4.032, 3.767, 15.057], [4.741, 8.602, 19.6], [0.986, 2.955, 19.538], [4.668, 5.778, 21.901], [9.834, 1.893, 19.795], [6.414, 3.295, 23.66], [4.701, 1.842, 18.045], [2.914, 9.912, 22.199], [7.666, 0.093, 14.645], [2.921, 6.101, 23.718], [6.359, 4.198, 19.913], [8.168, 0.522, 21.91], [10.172, 4.547, 20.018], [1.744, 2.171, 17.643], [2.853, 1.916, 19.88], [2.916, 0.855, 23.721], [10.362, 7.424, 18.306], [1.164, 0.523, 21.912], [4.663, 3.251, 21.706], [6.416, 9.912, 22.198], [9.837, 3.418, 17.719], [6.418, 6.101, 23.717], [4.012, 8.17, 14.919], [8.172, 3.246, 21.708], [8.169, 5.774, 21.906], [6.254, 5.827, 18.158], [4.471, 3.26, 19.548], [4.664, 2.001, 23.29], [4.669, 7.248, 23.296], [9.917, 6.1, 23.722], [9.918, 4.661, 22.194], [0.312, 0.252, 12.71], [1.168, 7.246, 23.301], [4.384, 4.745, 18.116], [6.419, 8.543, 23.67], [2.96, 9.775, 20.008], [4.667, 8.5, 21.714], [6.414, 0.855, 23.719], [10.035, 5.504, 17.598], [0.901, 2.44, 13.284], [9.332, 6.361, 15.949], [4.35, 9.416, 17.737], [2.147, 3.604, 15.861], [8.262, 0.131, 19.591], [7.818, 4.053, 12.088], [10.256, 1.244, 16.722], [2.862, 5.705, 18.628], [1.568, 5.109, 17.414], [6.867, 7.891, 17.677], [7.418, 8.518, 15.097], [7.348, 1.94, 18.814], [8.495, 6.866, 13.988], [10.002, 8.129, 13.374], [8.694, 10.354, 17.586], [8.837, 8.388, 16.919], [6.43, 1.235, 13.391], [6.029, 0.075, 15.978], [0.953, 2.002, 15.067], [8.169, 1.685, 15.74]]}, "structure_after_r2SCAN": {"cell_angstrom": [10.5, 10.5, 29.0], "elements": "O O O Si O O Si O O Si Si Si O O Si Si O Si O Si O Si Si Si O O Si O Si O O O Si Si O O Si O O Si O O Si O O O O O O O O O O Si O Si Si O O Si O O O O O O O O Si O O O O O O O Hf Hf Hf Hf Hf Hf O Hf O Hf O O O O Hf O Hf O O O Hf O O Hf O O O O O O Hf Hf O O O O Hf Hf O O O O O O O O O O Hf O O O O O Hf Hf Hf Hf O Hf O Hf O O O O O Hf Ga O O Lu Lu Lu Lu Ga O O O O Lu O O Lu O O O O", "tags": "10010000100000111011110111110010001010000100001011110011000110000111010121122221211111121222112222112211111121212121211121222121221122221212122111111111111111111111", "positions_angstrom": [[2.036, 2.339, 11.802], [1.394, 6.51, 7.533], [8.62, 4.161, 5.276], [1.881, 5.304, 12.606], [8.257, 10.079, 8.815], [5.277, 7.773, 5.747], [3.845, 8.242, 6.315], [9.301, 0.424, 6.714], [5.029, 8.394, 10.221], [4.896, 7.31, 9.026], [1.675, 0.043, 8.901], [8.517, 4.153, 8.403], [9.757, 8.275, 7.447], [2.667, 0.768, 7.864], [7.533, 0.775, 9.751], [9.347, 0.896, 12.098], [8.372, 10.289, 12.695], [6.628, 7.547, 6.601], [4.483, 5.922, 9.74], [3.115, 1.416, 11.085], [4.028, 2.229, 9.99], [4.856, 8.2, 11.826], [4.367, 3.67, 6.318], [2.74, 8.087, 13.721], [5.741, 9.264, 12.677], [0.795, 5.364, 11.362], [9.905, 5.876, 10.687], [1.331, 4.212, 13.681], [2.022, 5.938, 6.15], [6.277, 7.185, 8.168], [6.397, 0.185, 10.719], [3.202, 4.806, 6.184], [3.911, 0.792, 6.853], [8.727, 9.536, 7.365], [6.714, 2.202, 9.353], [3.847, 7.892, 7.919], [0.121, 9.462, 13.694], [3.892, 2.138, 5.895], [4.679, 3.568, 7.908], [0.535, 7.675, 8.253], [0.061, 2.708, 6.444], [9.511, 2.439, 12.681], [7.195, 4.681, 5.946], [7.486, 8.92, 6.533], [1.434, 8.998, 8.497], [0.747, 5.16, 5.433], [3.306, 8.388, 12.217], [3.81, 9.864, 6.073], [10.347, 7.015, 9.616], [8.803, 1.261, 10.632], [5.323, 6.665, 12.158], [4.178, 0.762, 12.106], [7.202, 4.192, 7.484], [10.064, 4.243, 6.095], [8.844, 5.959, 11.912], [4.747, 5.37, 11.27], [5.148, 2.332, 8.836], [7.341, 6.294, 5.885], [0.371, 0.977, 8.7], [5.734, 0.356, 12.198], [2.329, 0.181, 10.348], [2.702, 7.331, 5.561], [9.688, 4.899, 7.546], [8.979, 2.593, 8.52], [5.714, 4.137, 5.468], [3.325, 4.976, 11.934], [5.864, 4.237, 11.299], [8.824, 4.744, 9.905], [9.943, 1.676, 7.568], [2.05, 6.616, 13.556], [5.21, 1.019, 7.849], [1.655, 9.196, 14.157], [9.812, 0.817, 23.478], [9.767, 10.025, 14.998], [1.187, 10.046, 17.734], [1.062, 3.21, 21.462], [2.815, 4.628, 21.944], [1.062, 1.965, 23.05], [8.068, 7.21, 23.054], [2.917, 0.536, 18.154], [6.314, 4.629, 21.943], [8.309, 3.495, 19.254], [2.646, 7.379, 18.906], [6.431, 1.824, 16.758], [9.908, 9.61, 19.902], [5.615, 4.695, 14.956], [7.214, 4.913, 13.77], [8.074, 8.459, 21.471], [8.091, 5.313, 18.242], [1.064, 5.738, 21.663], [9.815, 9.874, 21.956], [1.066, 8.46, 21.47], [0.988, 8.639, 19.19], [2.659, 4.407, 19.777], [9.818, 8.506, 23.433], [2.814, 8.508, 23.426], [8.063, 1.963, 23.048], [2.812, 3.26, 23.419], [6.418, 3.812, 16.499], [5.453, 8.562, 16.031], [9.813, 3.259, 23.424], [4.563, 0.49, 21.66], [5.474, 6.348, 15.992], [5.218, 6.707, 19.317], [6.194, 9.786, 19.823], [4.01, 3.657, 14.849], [4.65, 8.548, 19.369], [0.894, 2.912, 19.331], [4.565, 5.742, 21.655], [9.728, 1.851, 19.548], [6.311, 3.259, 23.414], [4.585, 1.827, 17.793], [2.812, 9.876, 21.953], [7.67, 0.053, 14.542], [2.818, 6.065, 23.472], [6.25, 4.15, 19.651], [8.066, 0.486, 21.664], [10.078, 4.515, 19.768], [1.669, 2.139, 17.466], [2.772, 1.871, 19.68], [2.813, 0.82, 23.475], [10.28, 7.354, 18.145], [1.061, 0.488, 21.665], [4.561, 3.216, 21.46], [6.313, 9.877, 21.952], [9.777, 3.374, 17.499], [6.315, 6.066, 23.471], [3.953, 8.156, 14.773], [8.069, 3.21, 21.462], [8.066, 5.739, 21.66], [6.152, 5.77, 17.93], [4.358, 3.223, 19.312], [4.562, 1.965, 23.044], [4.567, 7.212, 23.05], [9.814, 6.064, 23.476], [9.815, 4.625, 21.948], [0.28, 0.206, 12.545], [1.065, 7.211, 23.055], [4.264, 4.68, 17.839], [6.316, 8.508, 23.424], [2.874, 9.735, 19.781], [4.565, 8.464, 21.468], [6.311, 0.819, 23.473], [9.976, 5.441, 17.416], [0.871, 2.424, 13.184], [9.283, 6.324, 15.776], [4.276, 9.407, 17.521], [2.143, 3.533, 15.737], [8.154, 0.112, 19.345], [7.805, 3.966, 12.008], [10.2, 1.205, 16.577], [2.795, 5.688, 18.397], [1.495, 5.073, 17.202], [6.752, 7.842, 17.525], [7.384, 8.478, 14.97], [7.256, 1.918, 18.515], [8.452, 6.842, 13.872], [9.97, 8.099, 13.202], [8.635, 10.267, 17.358], [8.736, 8.287, 16.822], [6.471, 1.301, 13.268], [5.967, 0.061, 15.761], [0.938, 1.943, 14.934], [8.118, 1.674, 15.603]]}, "run_times": ["melt and quench of 2 cells with the learned potential PET-MAD, 64 runs (164 atoms): 2,304 to 6,166 s each on 4 vCPUs (AMD EPYC, Intel Xeon).", "r²SCAN relaxation, 128 runs (164 atoms): 111 to 1,505 s each on 16 vCPUs (AMD EPYC, Intel Xeon).", "HSE06 single point, 4 runs (164 atoms): 470 to 1,416 s each on 16 vCPUs (AMD EPYC, Intel Xeon)."]}